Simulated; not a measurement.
{"formula": "La6MgNi2", "space_group": "Immm", "property": "Bader charges", "method": {"name": "r²SCAN, with Bader's analysis of the density", "program": "our DFT code", "known_error": "In our tests on over 100 crystals, our DFT code's and VASP's mean charges of an element differed by 0.01 e in the median, and by about 0.3 e at most, in perchlorates, where our DFT code's match a calculation with all the electrons."}, "notes": ["Sites are numbered by element in the order of the structure's list, and are given only where an element's atoms differ by 0.05 e or more.", "A Bader charge is not an oxidation state: in a salt it's usually smaller, and in an alloy it also counts how the atoms share the space.", "Our own script averages the atoms' charges, and gives any maximum of the density on a bond between two like atoms of a non-metal or metalloid to those atoms.", "Electrons between the atoms, as in an electride, count as an atom's unless the density has a maximum there."], "structure": {"cell": {"a": 9.591, "b": 10.528, "c": 10.698}, "sites": [["La", "8l", 0, 0.201, 0.2255], ["La", "8m", 0.3149, 0, 0.3292], ["La", "8n", 0.2987, 0.1726, 0], ["Mg", "2a", 0, 0, 0], ["Mg", "2c", 0.5, 0.5, 0], ["Ni", "4g", 0, 0.2847, 0], ["Ni", "4j", 0.5, 0, 0.1345]], "relaxed_in": "r²SCAN", "starting_structure": "a calculated one from the Alexandria database"}, "values": {"mean_charges_e": {"La": 0.64, "Mg": -0.53, "Ni": -1.64}, "charges_of_unlike_sites_e": {"La1": 0.35, "La2": 0.74, "La3": 0.81, "Mg1": -0.12, "Mg2": -0.93, "Ni1": -1.8, "Ni2": -1.49}, "mean_basin_volumes_Å3": {"La": 31.6, "Mg": 29.6, "Ni": 25.6}}, "ground_state": {"method": "r²SCAN", "program": "our DFT code", "energy_above_hull_meV_per_atom": 19, "magnetic_order": "none"}, "run_times": {"this_property": ["Our DFT code, r²SCAN single point with Bader charges (18 atoms, 192 k-points): 46 s on 16 vCPUs (Intel Xeon)."]}}